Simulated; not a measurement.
{"material": "amorphous Ho₂Si₂O₇ on Si", "family": "amorphous insulators on silicon, germanium and other cubic channels", "design": {"channel": "Si", "host": "Si", "guest": "Ho", "share": 0.5, "nitrogen": 0}, "what": "one periodic stack of amorphous Ho₂Si₂O₇ and Si(001), with two interfaces", "formula": "Ho22O93Si110", "method": "A stack is periodic, with two abrupt interfaces on Si(001), and has no native oxide, interlayer, hydrogen or fixed charge. The insulator has just enough extra anions to take the electrons of the faces' cut bonds. The insulator was melted and quenched between the faces by the learned potential PET-MAD, with every mass set to 25 u, under restraints that keep the channel whole, its back bonds free of anions, the anions apart and the film unpolarised. Then r²SCAN relaxed it for up to about eight steps at one k-point, with the channel's inner planes held, and lined up the two sides by the potentials at their atoms. The insulator's edges are medians over 6 cells of the glass alone, which PET-MAD quenched and r²SCAN relaxed. They are from PBE0 with 1/ε∞ of exact exchange, in one snapshot of PET-MAD's zero-point and 300 K vibrations. The channel's edges are HSE06's at r²SCAN's lattice, with the valence edge raised as spin–orbit coupling raises r²SCAN's. The code is our DFT code, but for the channel's lattice and spin–orbit shift and the glass's ε∞, which are VASP's.", "check_against_measurements": {"summary": "This method failed its check, against internal photoemission from one group on 12 channels and photoemission from seven groups on silicon. Between channels, a change in the insulator's conduction edge over the channel's valence edge was 0.68 eV off (root mean square), where 0.5 was allowed and predicting no change gives 0.70. A change of insulator was 0.69 eV off for electrons, against 0.64, and 0.87 for holes, against 0.92. Without silica, both were about twice as far off as predicting no change. Against internal photoemission, the conduction edges of insulators other than silica lay 0.5 eV too low on silicon, on average, and 0.5 eV too high on germanium. Barriers for holes were 0.7 eV too high on average, and Al₂O₃'s and HfO₂'s on silicon 0.9 to 2.3 eV too high. Nine of the alloy channels weren't compared, SiGe among them. The channel's gap, which the barrier for electrons subtracts, is unchecked, as are the density, the permittivity and the bonds.", "properties": {}}, "known_limit": "Where our DFT code holds a lanthanide's 4f shell in the core, it uses pslibrary's PAW files with an added f projector. That projector was set by agreement with VASP, so a repeat in VASP isn't wholly independent.", "caveats": ["The potential feels no long-range field, and it sets where the ions near the interface end up, and so the interface's dipole. Melting eight pairs again in r²SCAN moved their mean barriers by up to 0.7 eV, and the standard errors leave that out.", "A stack has a gap if r²SCAN gives it over 0.3 eV at its one k-point. The others are averaged in, and the mean is unsound if they are the majority.", "The learned potential treated Ho as Y. DFT has Ho with its 4f shell in the core, so the edges leave out any 4f levels.", "By our own rule, a cell is partly crystallised if its cations' strongest Bragg peak is over half a perfect crystal's. Glassy ones have 0.15 to 0.4 of it, and some lie between.", "The hybrid's gaps of these glasses can miss those of real films by about 2 eV either way. Silica's is 9.9 eV against a measured 8.9 (Afanas'ev and Stesmans, 2000)."], "against_photoemission": "This very pair wasn't compared. In the check's Si₀.₆Hf₀.₄O₂ on Si, the insulator's conduction edge over the channel's valence edge is 0.28 eV above one group's measured value, and the barrier for holes is 1.22 eV above one group's measured value. In the check's SiO₂ on Si, the insulator's conduction edge over the channel's valence edge is 0.11 eV below the median of 3 series of measurements (whose values span 0.2 eV), and the barrier for holes is 1.13 eV above the median of 5 series of measurements (whose values span 0.5 eV). This design may miss by another amount.", "this_stack": {"electron_barrier_ev": 2.177, "hole_barrier_ev": 4.006, "r2scan_gap_at_one_k_point_ev": 1.268}, "mean_of_all_stacks": {"electron_barrier_ev": 2.072, "hole_barrier_ev": 4.111, "percent_with_a_gap": 100.0}, "partly_crystallised": false, "strongest_bragg_peak_of_the_cations": 0.18, "mean_atom_of_the_channel_faces": {"bonds_to_insulator_anions": 2.062, "bonds_to_insulator_cations": 0.0, "bonds_along_the_face": 0.0, "share_with_under_four_bonds": 0.0}, "largest_force_left_ev_angstrom": 0.42, "quench_ps": 13.8, "structure_from_learned_potential": {"lattice_angstrom": [[10.88, 0.0, 0.0], [0.0, 10.88, 0.0], [0.0, 0.0, 31.757]], "sites_fractional": [["Si", 0.0245, 0.0239, 0.4253], ["Si", 0.2251, 0.2349, 0.4298], ["Si", 0.0203, 0.5399, 0.4298], ["Si", 0.2413, 0.7391, 0.4272], ["Si", 0.5137, 0.05, 0.4256], ["Si", 0.7286, 0.2499, 0.4305], ["Si", 0.5234, 0.5405, 0.4268], ["Si", 0.7214, 0.7575, 0.4271], ["Si", 0.1197, 0.3837, 0.389], ["Si", 0.3706, 0.1449, 0.3829], ["Si", 0.1342, 0.883, 0.3845], ["Si", 0.3769, 0.6317, 0.3832], ["Si", 0.628, 0.3895, 0.3859], ["Si", 0.8746, 0.1371, 0.3881], ["Si", 0.6166, 0.8942, 0.3842], ["Si", 0.8723, 0.6411, 0.388], ["Si", 0.0004, 0.256, 0.3438], ["Si", 0.2571, 0.0054, 0.3417], ["Si", 0.003, 0.7565, 0.3433], ["Si", 0.2507, 0.4993, 0.3435], ["Si", 0.5046, 0.2623, 0.3421], ["Si", 0.7558, 0.0072, 0.3432], ["Si", 0.5015, 0.7574, 0.3417], ["Si", 0.7567, 0.5073, 0.3433], ["Si", 0.125, 0.125, 0.2998], ["Si", 0.375, 0.375, 0.2998], ["Si", 0.125, 0.625, 0.2998], ["Si", 0.375, 0.875, 0.2998], ["Si", 0.625, 0.125, 0.2998], ["Si", 0.875, 0.375, 0.2998], ["Si", 0.625, 0.625, 0.2998], ["Si", 0.875, 0.875, 0.2998], ["Si", 0.0, 0.0, 0.2569], ["Si", 0.25, 0.25, 0.2569], ["Si", 0.0, 0.5, 0.2569], ["Si", 0.25, 0.75, 0.2569], ["Si", 0.5, 0.0, 0.2569], ["Si", 0.75, 0.25, 0.2569], ["Si", 0.5, 0.5, 0.2569], ["Si", 0.75, 0.75, 0.2569], ["Si", 0.125, 0.375, 0.2141], ["Si", 0.375, 0.125, 0.2141], ["Si", 0.125, 0.875, 0.2141], ["Si", 0.375, 0.625, 0.2141], ["Si", 0.625, 0.375, 0.2141], ["Si", 0.875, 0.125, 0.2141], ["Si", 0.625, 0.875, 0.2141], ["Si", 0.875, 0.625, 0.2141], ["Si", 0.0, 0.25, 0.1713], ["Si", 0.25, 0.0, 0.1713], ["Si", 0.0, 0.75, 0.1713], ["Si", 0.25, 0.5, 0.1713], ["Si", 0.5, 0.25, 0.1713], ["Si", 0.75, 0.0, 0.1713], ["Si", 0.5, 0.75, 0.1713], ["Si", 0.75, 0.5, 0.1713], ["Si", 0.125, 0.125, 0.1285], ["Si", 0.375, 0.375, 0.1285], ["Si", 0.125, 0.625, 0.1285], ["Si", 0.375, 0.875, 0.1285], ["Si", 0.625, 0.125, 0.1285], ["Si", 0.875, 0.375, 0.1285], ["Si", 0.625, 0.625, 0.1285], ["Si", 0.875, 0.875, 0.1285], ["Si", 0.0084, 0.9956, 0.086], ["Si", 0.2517, 0.2458, 0.0846], ["Si", 0.0014, 0.4983, 0.0853], ["Si", 0.2611, 0.7408, 0.0843], ["Si", 0.5056, 0.9957, 0.087], ["Si", 0.7551, 0.2416, 0.0852], ["Si", 0.5014, 0.5018, 0.0844], ["Si", 0.7545, 0.7418, 0.0848], ["Si", 0.1253, 0.3726, 0.0419], ["Si", 0.3871, 0.1212, 0.0441], ["Si", 0.1386, 0.8732, 0.0445], ["Si", 0.3827, 0.6167, 0.0351], ["Si", 0.6273, 0.3708, 0.0452], ["Si", 0.8882, 0.1171, 0.042], ["Si", 0.6215, 0.8626, 0.0447], ["Si", 0.8834, 0.6224, 0.0398], ["Si", 0.9799, 0.2722, 0.9983], ["Si", 0.2779, 0.9831, 0.0018], ["Si", 0.049, 0.7227, 0.0024], ["Si", 0.2418, 0.4931, 0.9949], ["Si", 0.4805, 0.2755, 0.002], ["Si", 0.757, 0.9808, 0.007], ["Si", 0.4826, 0.7764, 0.9934], ["Si", 0.7679, 0.4715, 0.0028], ["O", 0.5073, 0.7258, 0.7498], ["O", 0.9775, 0.7284, 0.652], ["Ho", 0.6824, 0.1029, 0.7907], ["O", 0.838, 0.0452, 0.7393], ["Si", 0.0973, 0.7466, 0.68], ["Ho", 0.0625, 0.3554, 0.7895], ["O", 0.1322, 0.1188, 0.444], ["O", 0.4205, 0.4494, 0.8985], ["O", 0.6123, 0.6593, 0.4417], ["O", 0.9663, 0.9433, 0.4631], ["Ho", 0.358, 0.8273, 0.6018], ["Si", 0.7993, 0.8503, 0.8561], ["Ho", 0.2965, 0.0951, 0.5191], ["O", 0.1566, 0.3935, 0.7308], ["O", 0.6639, 0.8471, 0.8776], ["Si", 0.7376, 0.5644, 0.9162], ["O", 0.6369, 0.8237, 0.6697], ["Si", 0.2824, 0.4997, 0.897], ["Si", 0.6085, 0.6826, 0.6551], ["Ho", 0.7765, 0.5408, 0.7388], ["O", 0.2181, 0.3982, 0.8604], ["Si", 0.318, 0.2976, 0.8423], ["O", 0.3256, 0.8771, 0.7761], ["Ho", 0.3967, 0.3057, 0.7023], ["Ho", 0.512, 0.3034, 0.6026], ["Ho", 0.5807, 0.3304, 0.8802], ["O", 0.7869, 0.4384, 0.8941], ["Si", 0.1351, 0.1343, 0.6543], ["O", 0.7259, 0.1864, 0.9113], ["O", 0.9831, 0.5177, 0.4783], ["O", 0.1287, 0.6247, 0.7103], ["O", 0.2608, 0.1549, 0.6836], ["O", 0.5516, 0.9492, 0.7899], ["Ho", 0.0753, 0.4102, 0.5888], ["O", 0.5312, 0.2451, 0.9524], ["O", 0.2938, 0.769, 0.4741], ["O", 0.2311, 0.0629, 0.9625], ["O", 0.6241, 0.1436, 0.4399], ["Ho", 0.3649, 0.4146, 0.5191], ["O", 0.23, 0.9992, 0.8508], ["O", 0.6746, 0.089, 0.9855], ["O", 0.4385, 0.7974, 0.8693], ["O", 0.4924, 0.7106, 0.5549], ["Si", 0.9375, 0.6631, 0.8072], ["O", 0.9296, 0.2541, 0.7569], ["O", 0.4533, 0.9375, 0.7132], ["Si", 0.9091, 0.1613, 0.7182], ["Si", 0.1446, 0.0966, 0.8263], ["Ho", 0.9482, 0.8979, 0.7656], ["O", 0.1294, 0.643, 0.4411], ["O", 0.1679, 0.0016, 0.63], ["O", 0.2168, 0.4551, 0.9422], ["O", 0.6877, 0.5197, 0.9624], ["Si", 0.4456, 0.5916, 0.7623], ["Ho", 0.4721, 0.8272, 0.4986], ["O", 0.0218, 0.7879, 0.9567], ["Si", 0.5502, 0.9458, 0.6719], ["O", 0.896, 0.8879, 0.8935], ["Si", 0.6001, 0.6101, 0.5648], ["O", 0.9711, 0.5766, 0.5665], ["O", 0.9309, 0.7903, 0.5244], ["O", 0.8661, 0.3665, 0.9833], ["Ho", 0.8362, 0.4548, 0.5178], ["O", 0.5422, 0.257, 0.7533], ["O", 0.3568, 0.2072, 0.8802], ["O", 0.6779, 0.6609, 0.6085], ["O", 0.2376, 0.6319, 0.8849], ["O", 0.6852, 0.3382, 0.815], ["Si", 0.69, 0.1833, 0.6605], ["O", 0.9314, 0.4728, 0.7083], ["O", 0.6459, 0.0549, 0.6819], ["O", 0.3802, 0.9323, 0.5441], ["O", 0.7498, 0.8337, 0.4709], ["O", 0.8115, 0.9497, 0.8186], ["O", 0.2833, 0.2727, 0.4749], ["O", 0.9509, 0.9431, 0.5976], ["O", 0.9547, 0.5163, 0.8058], ["O", 0.466, 0.9663, 0.6321], ["Ho", 0.8829, 0.7385, 0.5929], ["O", 0.3719, 0.875, 0.9861], ["O", 0.4386, 0.3579, 0.82], ["Si", 0.8887, 0.8106, 0.937], ["O", 0.1219, 0.4728, 0.6518], ["O", 0.0342, 0.2418, 0.9501], ["O", 0.3882, 0.241, 0.5539], ["O", 0.8353, 0.7103, 0.8416], ["O", 0.6213, 0.615, 0.8882], ["O", 0.8095, 0.8892, 0.9704], ["O", 0.5758, 0.2766, 0.6683], ["Ho", 0.3086, 0.5683, 0.6645], ["O", 0.2093, 0.5071, 0.5454], ["Si", 0.0749, 0.4838, 0.7004], ["O", 0.2287, 0.7582, 0.6549], ["Si", 0.0965, 0.9504, 0.5857], ["O", 0.7127, 0.607, 0.5328], ["O", 0.8698, 0.704, 0.7622], ["O", 0.8127, 0.0121, 0.5245], ["Si", 0.8648, 0.8994, 0.4981], ["O", 0.1153, 0.0548, 0.5496], ["O", 0.102, 0.0353, 0.7813], ["Ho", 0.2483, 0.2407, 0.9392], ["O", 0.0379, 0.1847, 0.8489], ["O", 0.8316, 0.675, 0.9274], ["O", 0.1549, 0.8168, 0.5723], ["O", 0.9218, 0.3187, 0.5566], ["O", 0.4409, 0.0069, 0.4676], ["O", 0.5738, 0.1477, 0.8437], ["O", 0.3538, 0.3494, 0.9896], ["Si", 0.5576, 0.7522, 0.8954], ["Ho", 0.9, 0.2692, 0.8994], ["Ho", 0.4453, 0.0095, 0.861], ["Si", 0.5616, 0.3601, 0.7888], ["O", 0.5304, 0.0226, 0.9211], ["O", 0.8193, 0.2217, 0.6824], ["O", 0.0864, 0.8604, 0.7137], ["O", 0.6654, 0.5877, 0.6876], ["O", 0.1441, 0.6139, 0.9924], ["O", 0.5359, 0.4735, 0.5678], ["O", 0.7746, 0.3211, 0.4713], ["O", 0.3731, 0.3884, 0.642], ["O", 0.3959, 0.5103, 0.7224], ["O", 0.4645, 0.6759, 0.6422], ["Ho", 0.1014, 0.6666, 0.5215], ["O", 0.4633, 0.4944, 0.4695], ["O", 0.5403, 0.7535, 0.9466], ["O", 0.2377, 0.2173, 0.8074], ["O", 0.347, 0.6123, 0.798], ["O", 0.0556, 0.7542, 0.8102], ["O", 0.036, 0.1118, 0.6942], ["O", 0.7064, 0.1812, 0.6095], ["Ho", 0.2292, 0.988, 0.7273], ["Si", 0.4667, 0.8671, 0.7598], ["Ho", 0.8853, 0.1302, 0.5736], ["O", 0.0747, 0.2233, 0.6205], ["Si", 0.618, 0.1223, 0.9405], ["Ho", 0.2541, 0.756, 0.8339], ["O", 0.5715, 0.5055, 0.7734]]}, "structure_after_r2scan": {"lattice_angstrom": [[10.88, 0.0, 0.0], [0.0, 10.88, 0.0], [0.0, 0.0, 31.757]], "sites_fractional": [["Si", 0.0206, 0.019, 0.4255], ["Si", 0.2234, 0.2271, 0.4306], ["Si", 0.0177, 0.5348, 0.4296], ["Si", 0.2362, 0.7357, 0.4277], ["Si", 0.5116, 0.043, 0.4268], ["Si", 0.7242, 0.244, 0.43], ["Si", 0.518, 0.5362, 0.4275], ["Si", 0.7175, 0.7513, 0.4275], ["Si", 0.1195, 0.3793, 0.3898], ["Si", 0.3691, 0.1391, 0.3838], ["Si", 0.1307, 0.8799, 0.3848], ["Si", 0.3735, 0.6296, 0.3838], ["Si", 0.6243, 0.3864, 0.3865], ["Si", 0.8717, 0.1331, 0.3884], ["Si", 0.6149, 0.8896, 0.3847], ["Si", 0.8694, 0.6366, 0.3883], ["Si", 0.9988, 0.253, 0.344], ["Si", 0.2546, 0.0026, 0.3418], ["Si", 0.0006, 0.7534, 0.3433], ["Si", 0.2487, 0.4971, 0.3436], ["Si", 0.5017, 0.259, 0.3424], ["Si", 0.7534, 0.0042, 0.3432], ["Si", 0.4993, 0.7548, 0.3418], ["Si", 0.7535, 0.5038, 0.3433], ["Si", 0.125, 0.125, 0.2998], ["Si", 0.375, 0.375, 0.2998], ["Si", 0.125, 0.625, 0.2998], ["Si", 0.375, 0.875, 0.2998], ["Si", 0.625, 0.125, 0.2998], ["Si", 0.875, 0.375, 0.2998], ["Si", 0.625, 0.625, 0.2998], ["Si", 0.875, 0.875, 0.2998], ["Si", 0.0, 0.0, 0.2569], ["Si", 0.25, 0.25, 0.2569], ["Si", 0.0, 0.5, 0.2569], ["Si", 0.25, 0.75, 0.2569], ["Si", 0.5, 0.0, 0.2569], ["Si", 0.75, 0.25, 0.2569], ["Si", 0.5, 0.5, 0.2569], ["Si", 0.75, 0.75, 0.2569], ["Si", 0.125, 0.375, 0.2141], ["Si", 0.375, 0.125, 0.2141], ["Si", 0.125, 0.875, 0.2141], ["Si", 0.375, 0.625, 0.2141], ["Si", 0.625, 0.375, 0.2141], ["Si", 0.875, 0.125, 0.2141], ["Si", 0.625, 0.875, 0.2141], ["Si", 0.875, 0.625, 0.2141], ["Si", 0.0, 0.25, 0.1713], ["Si", 0.25, 0.0, 0.1713], ["Si", 0.0, 0.75, 0.1713], ["Si", 0.25, 0.5, 0.1713], ["Si", 0.5, 0.25, 0.1713], ["Si", 0.75, 0.0, 0.1713], ["Si", 0.5, 0.75, 0.1713], ["Si", 0.75, 0.5, 0.1713], ["Si", 0.125, 0.125, 0.1285], ["Si", 0.375, 0.375, 0.1285], ["Si", 0.125, 0.625, 0.1285], ["Si", 0.375, 0.875, 0.1285], ["Si", 0.625, 0.125, 0.1285], ["Si", 0.875, 0.375, 0.1285], ["Si", 0.625, 0.625, 0.1285], ["Si", 0.875, 0.875, 0.1285], ["Si", 0.0071, 0.996, 0.0863], ["Si", 0.2521, 0.2454, 0.0844], ["Si", 0.0002, 0.4975, 0.085], ["Si", 0.259, 0.7417, 0.0843], ["Si", 0.505, 0.9956, 0.0871], ["Si", 0.7539, 0.2402, 0.085], ["Si", 0.5003, 0.501, 0.0846], ["Si", 0.7526, 0.7431, 0.0849], ["Si", 0.1216, 0.3679, 0.0413], ["Si", 0.3856, 0.119, 0.0438], ["Si", 0.1337, 0.8728, 0.0445], ["Si", 0.3794, 0.6142, 0.0355], ["Si", 0.6216, 0.3664, 0.0452], ["Si", 0.8841, 0.1125, 0.0415], ["Si", 0.6167, 0.8604, 0.0443], ["Si", 0.8787, 0.6217, 0.04], ["Si", 0.9717, 0.2688, 0.9979], ["Si", 0.2734, 0.982, 0.0024], ["Si", 0.0424, 0.722, 0.0027], ["Si", 0.2341, 0.4935, 0.9952], ["Si", 0.4752, 0.272, 0.0006], ["Si", 0.7528, 0.9756, 0.0063], ["Si", 0.4744, 0.7733, 0.9945], ["Si", 0.7613, 0.4702, 0.0041], ["O", 0.5006, 0.7086, 0.7536], ["O", 0.9699, 0.7092, 0.6468], ["Ho", 0.6549, 0.082, 0.7959], ["O", 0.8077, 0.0468, 0.7449], ["Si", 0.0766, 0.7306, 0.6797], ["Ho", 0.048, 0.3395, 0.7876], ["O", 0.1271, 0.1139, 0.4448], ["O", 0.4022, 0.4352, 0.8983], ["O", 0.6072, 0.6551, 0.4433], ["O", 0.9659, 0.9387, 0.4643], ["Ho", 0.3541, 0.7975, 0.5985], ["Si", 0.784, 0.8314, 0.8552], ["Ho", 0.2963, 0.0792, 0.5206], ["O", 0.1345, 0.3763, 0.7274], ["O", 0.6499, 0.8295, 0.8774], ["Si", 0.7241, 0.5532, 0.9165], ["O", 0.6279, 0.7852, 0.6728], ["Si", 0.2658, 0.4918, 0.8961], ["Si", 0.5939, 0.6487, 0.6557], ["Ho", 0.767, 0.5144, 0.7375], ["O", 0.1996, 0.3842, 0.8621], ["Si", 0.2994, 0.2828, 0.8438], ["O", 0.3034, 0.8493, 0.7663], ["Ho", 0.3659, 0.2801, 0.704], ["Ho", 0.4942, 0.2925, 0.6047], ["Ho", 0.5674, 0.3215, 0.8807], ["O", 0.7698, 0.426, 0.894], ["Si", 0.0982, 0.1236, 0.6582], ["O", 0.7182, 0.1748, 0.9085], ["O", 0.9809, 0.5094, 0.4785], ["O", 0.1067, 0.608, 0.7094], ["O", 0.2235, 0.1365, 0.6882], ["O", 0.5164, 0.9341, 0.7966], ["Ho", 0.0708, 0.3958, 0.5866], ["O", 0.5288, 0.2399, 0.9511], ["O", 0.2884, 0.7646, 0.475], ["O", 0.224, 0.0629, 0.9635], ["O", 0.6201, 0.1384, 0.4413], ["Ho", 0.3613, 0.4007, 0.5186], ["O", 0.2148, 0.9811, 0.8462], ["O", 0.6766, 0.0871, 0.9841], ["O", 0.4204, 0.7859, 0.8719], ["O", 0.4901, 0.6943, 0.5538], ["Si", 0.923, 0.6509, 0.8033], ["O", 0.8993, 0.2638, 0.7562], ["O", 0.4676, 0.9231, 0.7157], ["Si", 0.8681, 0.1635, 0.7205], ["Si", 0.1288, 0.0826, 0.8229], ["Ho", 0.9322, 0.8956, 0.7634], ["O", 0.1245, 0.6396, 0.4424], ["O", 0.1368, 0.9869, 0.6367], ["O", 0.2039, 0.4555, 0.943], ["O", 0.6784, 0.5126, 0.9635], ["Si", 0.4351, 0.5749, 0.7652], ["Ho", 0.4677, 0.8152, 0.4974], ["O", 0.0114, 0.7796, 0.9561], ["Si", 0.5504, 0.9125, 0.6716], ["O", 0.8825, 0.8718, 0.8918], ["Si", 0.595, 0.5917, 0.5643], ["O", 0.968, 0.5611, 0.565], ["O", 0.9296, 0.7793, 0.5237], ["O", 0.8616, 0.3678, 0.9853], ["Ho", 0.8351, 0.4413, 0.517], ["O", 0.5126, 0.24, 0.7538], ["O", 0.3295, 0.1898, 0.8819], ["O", 0.6665, 0.6356, 0.6096], ["O", 0.2189, 0.6215, 0.8818], ["O", 0.6653, 0.3101, 0.8146], ["Si", 0.6622, 0.156, 0.6594], ["O", 0.9115, 0.4598, 0.6994], ["O", 0.6612, 0.011, 0.6709], ["O", 0.3818, 0.9159, 0.5454], ["O", 0.7482, 0.8266, 0.4714], ["O", 0.7897, 0.9313, 0.8177], ["O", 0.2831, 0.2585, 0.4765], ["O", 0.9398, 0.9276, 0.5953], ["O", 0.9446, 0.5039, 0.8019], ["O", 0.4468, 0.9266, 0.6366], ["Ho", 0.8708, 0.7195, 0.5891], ["O", 0.3651, 0.8726, 0.9858], ["O", 0.4223, 0.3423, 0.8222], ["Si", 0.8776, 0.7992, 0.9362], ["O", 0.1156, 0.4619, 0.6491], ["O", 0.0201, 0.2383, 0.9487], ["O", 0.3785, 0.2287, 0.5559], ["O", 0.8221, 0.6934, 0.8392], ["O", 0.6045, 0.6008, 0.8895], ["O", 0.8004, 0.8812, 0.9695], ["O", 0.5237, 0.2072, 0.6671], ["Ho", 0.2959, 0.5536, 0.6693], ["O", 0.205, 0.4937, 0.5443], ["Si", 0.0561, 0.4677, 0.6962], ["O", 0.222, 0.7573, 0.6635], ["Si", 0.0879, 0.9341, 0.5884], ["O", 0.7147, 0.5938, 0.5352], ["O", 0.8517, 0.6874, 0.7589], ["O", 0.8103, 0.0026, 0.5254], ["Si", 0.8635, 0.8914, 0.4982], ["O", 0.1236, 0.0377, 0.5537], ["O", 0.0779, 0.0251, 0.7792], ["Ho", 0.2322, 0.2407, 0.9403], ["O", 0.0223, 0.1715, 0.8467], ["O", 0.8201, 0.6637, 0.9263], ["O", 0.1524, 0.8013, 0.5768], ["O", 0.9177, 0.3039, 0.5554], ["O", 0.4411, 0.9976, 0.4694], ["O", 0.5485, 0.1353, 0.8484], ["O", 0.3482, 0.3449, 0.9879], ["Si", 0.5419, 0.7392, 0.8964], ["Ho", 0.8896, 0.2593, 0.8969], ["Ho", 0.4229, 0.9975, 0.8664], ["Si", 0.5415, 0.3403, 0.7891], ["O", 0.5225, 0.0112, 0.924], ["O", 0.7625, 0.2231, 0.6898], ["O", 0.0563, 0.8471, 0.7113], ["O", 0.6421, 0.5476, 0.6878], ["O", 0.1444, 0.6186, 0.9935], ["O", 0.529, 0.4565, 0.5667], ["O", 0.7687, 0.3139, 0.4716], ["O", 0.3623, 0.378, 0.6461], ["O", 0.3787, 0.4938, 0.7263], ["O", 0.4496, 0.6502, 0.6419], ["Ho", 0.096, 0.6524, 0.5204], ["O", 0.457, 0.4898, 0.4705], ["O", 0.5301, 0.743, 0.9478], ["O", 0.2218, 0.2064, 0.807], ["O", 0.3365, 0.5997, 0.8007], ["O", 0.0397, 0.7439, 0.8066], ["O", 0.9827, 0.113, 0.6917], ["O", 0.6934, 0.1823, 0.6101], ["Ho", 0.2384, 0.9316, 0.7062], ["Si", 0.4523, 0.8493, 0.7615], ["Ho", 0.8723, 0.1205, 0.5752], ["O", 0.0549, 0.2116, 0.6208], ["Si", 0.613, 0.114, 0.9398], ["Ho", 0.2373, 0.7474, 0.8314], ["O", 0.5589, 0.4865, 0.7758]]}, "definitions": "The barrier for holes is the channel's valence edge less the insulator's, and that for electrons is the insulator's conduction edge less the channel's. By our own rule, the glass's valence edge passes over one filled level for every 20 anions, which in oxides usually puts it 0.2 to 0.7 eV under the highest, and with nitrogen can put it further. Its conduction edge passes over up to as many empty levels that are spread over fewer than ten atoms.", "run_times": ["r²SCAN and HSE06 on the channel's crystal in our DFT code (8 atoms): 26 s on 16 vCPUs (Intel Xeon).", "melt, quench and vibrations of the glass with PET-MAD, 6 runs (110 atoms): 1,459 to 1,512 s each on 4 vCPUs (AMD EPYC).", "r²SCAN relaxation of the glass in our DFT code, 6 runs (110 atoms): 157 to 407 s each on 16 vCPUs (AMD EPYC, Intel Xeon).", "levels of the glass in our DFT code, once with HSE06 and twice with dielectric-dependent PBE0, 6 runs (110 atoms): 217 to 561 s each on 16 vCPUs (AMD EPYC, Intel Xeon).", "melt and quench of the insulator on the channel with PET-MAD, 10 runs (225 atoms): 557 to 1,465 s each on 16 vCPUs (AMD EPYC, Intel Xeon).", "r²SCAN relaxation of the stack in our DFT code, 10 runs (225 atoms): 136 to 339 s each on 16 vCPUs (AMD EPYC, Intel Xeon)."]}